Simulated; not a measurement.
{"formula": "K2S3", "space_group": "Cmc2_1", "property": "electric field gradients and quadrupole couplings", "method": {"name": "r²SCAN+rVV10", "program": "dft", "known_error": "In our tests on 74 crystals, 83 quadrupole couplings of various elements lay typically 10% from the measured ones, and within 25% four times in five, though small ones can be far off."}, "notes": ["The gradients are for atoms at rest. Vzz is the tensor's principal value of largest size. A coupling is the size of eQVzz/h, for the isotope's tabulated quadrupole moment Q (Stone, IAEA, INDC(NDS)-0833, 2021). A site's number counts its element's sites in the structure's order.", "The remaining notes are on the crystal's structure and ground state.", "The gap in r²SCAN+rVV10 is typically 20 to 30% too narrow, by our tests."], "caution": "The crystal's structure or ground state is in some doubt; see the notes after the results.", "structure": {"cell": {"a": 7.263, "b": 9.904, "c": 7.325}, "sites": [["K", "4a", 0, 0.077, 0], ["K", "4a", 0, 0.395, 0.2266], ["S", "4a", 0, 0.2956, 0.6811], ["S", "8b", 0.2298, 0.341, 0.8424]], "relaxed_in": "r²SCAN+rVV10", "starting_structure": "a measured one from the Crystallography Open Database"}, "values": {"sites": {"K1": {"Vzz_1e21_V_per_m2": 0.69, "asymmetry": 0.57, "Vzz_axis": "at 29° to its shortest bond (to S)", "isotope": "39K", "quadrupole_coupling_size_MHz": 1.01, "highest_NQR_line_MHz": 0.53}, "K2": {"Vzz_1e21_V_per_m2": -0.93, "asymmetry": 0.31, "Vzz_axis": "at 15° to its shortest bond (to S)", "isotope": "39K", "quadrupole_coupling_size_MHz": 1.36, "highest_NQR_line_MHz": 0.692}, "S1": {"Vzz_1e21_V_per_m2": -28.8, "asymmetry": 0.48, "isotope": "33S", "quadrupole_coupling_size_MHz": 48.3, "highest_NQR_line_MHz": 25.0}, "S2": {"Vzz_1e21_V_per_m2": 26.9, "asymmetry": 0.07, "isotope": "33S", "quadrupole_coupling_size_MHz": 45.1, "highest_NQR_line_MHz": 22.6}}}, "ground_state": {"method": "r²SCAN+rVV10", "program": "dft", "energy_above_hull_meV_per_atom": 0, "magnetic_order": "none"}, "notes_on_the_results": {"notes": ["The remaining notes are on the crystal's structure and ground state.", "Learned potentials relaxed some other structures of this formula and put them higher, and DFT didn't calculate them, so one may still be lower."]}, "run_times": {"this_property": ["r²SCAN+rVV10 single point with electric field gradients (10 atoms, 144 k-points): 14 s on 4 vCPUs (AMD EPYC)."]}}